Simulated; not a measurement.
{"film": "Ir", "face": "Ir(111)", "precursor": "Ir(MeCp)(cod)", "co_reactants": ["NH3"], "abbreviations": {"MeCpH": "1-methylcyclopentadiene, C6H8", "MeCp": "methylcyclopentadienyl, C6H7", "cod": "1,5-cyclooctadiene, C8H12"}, "about": "A calculated cycle of thermal atomic layer deposition (ALD), in growth on one face of the film itself, so it says nothing of nucleation on another material. Its values are calculated, and use a measurement only where they say so. The precursor and the process may never have been tried, and volatility wasn't calculated. * marks an adsorbed species, (g) a gas and (s) a solid. Formulas show which atoms are joined, and no multiple bonds.", "caveat": "In rev-vdW-DF2's tests of this slab with Cl, CO and an adatom, a finer k-mesh than the energies' moved an energy of adsorption by up to 0.02 eV (1.0%), a wider cell (where the site was the same) by 0.05 eV (2.3%), and more held layers by 0.06 eV (2.9%), where the percentages are of those energies' mean size.", "series": ["Thermal ALD on Ir(111) with NH3, in which the metal's precursor changes", "Thermal ALD on Ir(111) from Ir(MeCp)(cod), in which the co-reactant changes", "Thermal ALD from Ir(MeCp)(cod) and NH3, in which the film or its face changes"], "conditions": "Ir(MeCp)(cod) at 10 Pa for 2 s, then NH3 at 100 Pa for 10 s, each followed by 5 s in vacuum.", "method": {"slab": "The slab was cut from the crystal at rev-vdW-DF2's lattice (a = 3.859 Å), and is 11.1 Å thick, with its lowest 67% of atoms held.", "dft": "Plane-wave PAW DFT in our DFT code. Each adsorbed fragment and each step was calculated alone on a slab about 11 to 14 Å wide. Learned potentials proposed poses and paths, and rev-vdW-DF2 gave the structures and the adsorbates' harmonic vibrations. r²SCAN+rVV10, optB88-vdW and RPBE are single points on those. optB88-vdW is close kin to rev-vdW-DF2, so their agreement shows little. RPBE has no dispersion, and can leave a molecule unbound on those structures, which acts as a false barrier to its landing, so its kinetics means little for bulky precursors.", "network": "The steps were listed by rule: the loss of each ligand, the scissions of small fragments, chosen transfers of H and of ligands, and the ways to volatile products. A step outside that list may be faster. A metal complex or silane that any of our cycles doses is taken only in the pose in which it lands, even where a step makes it on the face. Some have a form that is lower by 0.2 to about 2 eV, so such a step can be far too slow. A larger ligand breaks down only by the one or two routes that a rough search with the learned potential PET-MAD found easiest, and takes H in one order. That choice matters: for one Ru precursor, adding other cycles' carbon fragments cut the growth 7 to 600 times, and the precursor's own deposition thousands of times.", "rates": "Harmonic transition-state theory, on the adsorbates' own modes less a saddle's lowest, with those under 50 cm⁻¹ raised to that, and ideal gases with their full entropy. There's no tunnelling, and equivalent paths count once. Diffusion and a molecule's landing in its adsorbed state are assumed to have no barrier. An atom joins or leaves a solid, with no barrier, as a bare adatom. On a flat face a lone one usually lies well above the solid, so the last ligand may leave more easily at a real step or island. A metal atom can also do so with one of the face's O, as at a kink, and in a further run with one halogen. Either can give etching, which may or may not be real. Where DFT's layers of a compound film's own elements, or of Al or Zn, gather into islands, atoms also pass straight between those and the solids, which can speed etching as well as growth, though a step's values are a lone adatom's. Other atoms first have to leave theirs.", "simulation": "Our own mean-field rate equations, with 15 sites a nm² and nothing fitted to measurements, ran from the clean face for up to 100 cycles. Residues can go on building up for thousands, so even a growth that isn't marked as still changing may later fall, or stop. By-products never return, one with a metal, Si or B but no C or H leaves no faster than its vapour pressure in that functional allows (where it isn't also a reactant, and the calculated solids and 100 Pa of O2 can make it up; RPBE's is often many powers of ten above the others', and can give false etching), and the face keeps its structure. In a cycle, residues stay on top and block the face, and a solid that their chemical potentials favour is only noted. The precursor was also run by itself, on the steps that all its cycles on this face share, and once more with its metal's carbides, nitrides, oxides and phosphides free to grow and one atomic layer of the film within reach. Any carbon of its own can also become graphite, with no barrier, in a third such run, and in no other. In those three its own O, and its N except on a nitride, are crowded as its other fragments are. No other solid has a surface of its own, so the model can miss the growth of an oxide that ends a real window. The cycles ended sooner only where they repeated exactly, or were very slow to integrate. Any others are marked as still changing if their deposit varied by over 5% plus 0.005 atoms a nm² in the last 30, unless they swing. A swing's mean can depend on the time steps. Bare foreign adatoms that are under 1e-20 a site name no solid, unless the face also holds islands of them, or bare carbon chains.", "crowding": "A fragment's binding weakens as in DFT's layers of it, or of one with the same two or more atoms other than H, and steeply beyond the densest, which a small cell can make too sharp for a large ligand. Any other, and NH3, is raised by the layer's spreading pressure times its van der Waals footprint, and if it's volatile by at most its binding. Any attraction in DFT's layers is left out, unless single atoms gather into islands. A gas with a calculated vapour pressure counts as volatile above 1e-4 Pa, a sharp switch that can itself start or stop the growth. Only this cycle's own layers lend their curves, so another cycle on this face may crowd the same fragment differently. A molecule that may lie on top of the layer takes almost no room, so one that evaporates slowly can pile up past a layer. A metal complex's saddle is raised as its reactants are, and any other by the mean of its two sides. There are no hydrogen bonds between unlike species, so NH3 and H2O are hindered too much. In 5678 of our rev-vdW-DF2 calculations of a fragment or a saddle in a layer of another, made after this rule was chosen, the mean rise was 0.52 eV, and 0.80 eV by this rule, whose mean error was 0.50 eV (77% of the rises' mean size). 40% of those layers were of O, CO, Cl or F, and 75% on pure metals. A full layer can jam, since a step's products need their whole size in it, which can give a false lack of growth. Growth can be very sensitive to those sizes: making one residue 7% smaller cut one cycle's a hundredfold, and giving fragments that differ only in H their own sizes, in place of one, moved some onsets by over 200 K, in several functionals alike. The model also assumes that H crowds only H, that bare metal atoms crowd only each other, that a co-reactant's own O, N, halogen, Si, B, Al or Zn species crowd only each other (but for O beside a halide or oxide precursor), and that all the rest crowd each other. In DFT's layers those groups do crowd each other. The assumption stands in for a real layer's defects and for reactions on top of it, so the groups' amounts can add up to more than a real face holds. One further run has a single group. Where a layer was calculated in two cells, and its lone fragment binds more strongly in the wider one than in the narrower, that gain counts as part of the crowding here, also for the fragments that take its curve, and so isn't in the printed steps."}, "checks_against_measurements": ["This model missed our pass mark against published processes (70% of each outcome right, and temperatures within 50 K, better than guessing their median and 75% in order). So did an earlier version, whose cases guided its changes. It ran at its own doses, on flat faces, and is fitted to no case, but wasn't built blind to any. Growth counted, self-limited or not, at any temperature that the paper tried, unless one foreign solid stayed favoured. The figures are rev-vdW-DF2's. Its new cases are too few for a pass. Of 6 processes that grew the metal, it grew it in 3, but all of those are just old cases with one more dose. In 6 that grew an oxide or a nitride, it grew no metal, but nothing else either. For 7 precursors, its temperatures of decomposition were a mean 219 K from the published ones (42% of the absolute temperature; +162 K with its sign), or 120 K (23%; +40 K) if their carbon can become graphite, against 85 K for guessing their median. Many of the published ones are only upper bounds, and one is disputed. On the old cases, which are no test of the changes, it grew the metal in 19 of the 24 that did (RPBE in 4, and rev-vdW-DF2 in 2 if every adsorbate crowds every other), and wrongly in 3 of the 11 that didn't. It was off by 78 K (16%; +58 K) in 18 lowest reported temperatures of growth, against 47 K for guessing, and by 267 K (50%; +255 K) in 8 of decomposition, or 126 K (24%; +37 K) with graphite, against 86 K. Temperatures outside 50 to 650 °C count as those ends, and without graphite 9 of the 15 precursors didn't decompose below 650 °C. Most of the processes that grew the metal burn the ligands of Ru, Rh or Ir, and none confirms the model's growth from a chloride, or of a silicide or an aluminide.", "Against the tabulated enthalpies of 26 whole reactions of 12 precursors (halides, carbonyls and RuO₄), for each molecule of precursor, the mean absolute error was 1.57 eV (47% of the mean size) in rev-vdW-DF2, 1.59 (47%) in r²SCAN+rVV10, 1.94 (57%) in optB88-vdW and 1.76 (52%) in RPBE. Every one was too far uphill in every method, so the methods' spread doesn't show this error. VASP repeated three of them in all but RPBE, and was a further 0.05 to 0.36 eV uphill (2% to 13% of the error). In rev-vdW-DF2, 93 differences between them of over 0.3 eV (5.1 on average) were 15% off, and 95% had the right sign. So rev-vdW-DF2 missed our pass mark (0.5 eV and 15%). For 3 that burn two precursors' ligands, the mean absolute error was 5.53 eV (8.9% of the mean size) in rev-vdW-DF2, 4.46 (7.1%) in r²SCAN+rVV10, 5.67 (9.1%) in optB88-vdW and 4.88 (7.8%) in RPBE. So rev-vdW-DF2 missed our pass mark (the same).", "Against 15 barriers of small molecules on Ru, Rh, Ir and NiAl, derived from measurements (three are those of functionals that match molecular beams, one of them RPBE), the mean absolute error was 0.41 eV (46% of the mean size) in rev-vdW-DF2, 0.50 (55%) in r²SCAN+rVV10, 0.35 (39%) in optB88-vdW and 0.16 (18%) in RPBE. On average rev-vdW-DF2 put the 7 from the gas 0.56 eV (77%) too low, the 5 splittings on the surface 0.29 eV (31%) too low and the 3 recombinations 0.28 eV (22%) too high. In rev-vdW-DF2, 29 differences between them of over 0.2 eV (0.87 on average) were 58% off, and 86% had the right sign. So rev-vdW-DF2 missed our pass mark (0.2 eV and 25%, with differences under 50% off and 85% right in sign). RPBE met it. Trends between faces are barely tested. No measured case had a halogen, a precursor or a large ligand, or was on Mo or a silicide.", "Against 9 binding energies of H, O and small molecules on Ru, Rh and Ir, derived from measurements, the mean absolute error was 0.33 eV (29% of the mean size) in rev-vdW-DF2, 0.49 (43%) in r²SCAN+rVV10, 0.33 (29%) in optB88-vdW and 0.29 (25%) in RPBE. In rev-vdW-DF2, all of them were too strong. RPBE's error is mostly that of NH₃ and two alkanes, which it binds too weakly or not at all. In rev-vdW-DF2, 7 differences between them of over 0.2 eV (0.61 on average) were 25% off, and 100% had the right sign. So rev-vdW-DF2 missed our pass mark (0.2 eV and 25%, with differences under 50% off and 85% right in sign). Trends between faces are barely tested. No measured case had a halogen, a precursor or a large ligand, or was on Mo or a compound."], "this_network": {"fragments": 81, "steps": {"with a saddle": 104, "with no saddle on their lowest proposed path": 1, "with an estimated top": 3}, "layers": 13}, "how_steps_are_given": "Each functional's list is the reaction energy and the barrier (electronic, in eV), and log10 of the rate constant per second at 200, 300 and 400 °C. All are for the bare face, and count from reactants that lie apart, so crowding changes them. A rate is the constant times each reactant's coverage, and a landing's is for one site at its dose's pressure. The bonds and the prefactor are rev-vdW-DF2's, and the prefactor goes with the electronic barrier at 300 °C. The lists of fastest steps rank only scissions, chosen transfers and desorption, and not additions or most other reverse steps, which may be faster.", "cycle": {"simulation": "rev-vdW-DF2's at 500 °C", "outcome": "self-limited growth", "its mean cycle's balance for each Ir atom, to two figures, without traces but with side reactions, which an endless supply of gas can make huge": "Ir(MeCp)(cod)(g) + 290 NH3(g) → Ir(s) + 14 HCN(g) + 430 H2(g) + 140 N2(g)", "route": "One closed route along that cycle's net flows, for one unit of Ir. Others run beside it, so its net reaction needn't be the balance.", "net": {"reaction": "Ir(MeCp)(cod)(g) + 14 NH3(g) → Ir(s) + 14 HCN(g) + 47/2 H2(g)", "electronic energy, and free energy at 200, 300 and 400 °C with each gas at 1 bar, in eV": {"rev-vdW-DF2": [30.16, 10.06, 7.01, 3.89], "r²SCAN+rVV10": [33.61, 13.51, 10.45, 7.34], "optB88-vdW": [28.58, 8.48, 5.42, 2.31], "RPBE": [27.96, 7.86, 4.8, 1.69]}, "agreement": "The functionals agree on the sign at 300 °C, where they differ by up to 5.65 eV, or 82% of its mean size.", "by_other_methods": {"about": "Enthalpy at 298 K, partly from measurement. The gases and the solid's free atoms are in each method, in Gaussians, with rev-vdW-DF2's vibrations. The atoms condense by their elements' measured enthalpies of sublimation (CRC Handbook, 2000), and a compound forms from its elements in rev-vdW-DF2. It has no spin–orbit coupling, whose lowering of a heavy atom would put deposition further downhill. No rate or simulation uses it. Against the tabulated enthalpies of 12 reductions of gaseous halides and oxides by H₂, the mean absolute error was 0.46 eV (20% of the mean size) in ωB97M-V, 0.55 (23%) in ωB97M(2) and 0.35 (15%) in CCSD(T). So ωB97M-V missed our pass mark (0.5 eV and 15%). On the 26 reactions by which the slabs' methods were checked, the mean absolute error was 0.72 eV (21% of the mean size) in ωB97M-V, 0.85 (25%) in ωB97M(2) and 0.32 (9.4%) in CCSD(T). On the 3 that burn ligands, the mean absolute error was 1.68 eV (2.7% of the mean size) in ωB97M-V, 1.68 (2.7%) in ωB97M(2) and 0.32 (2.1%) in CCSD(T) (on the 1 that gave a value). No scored case had Rh or Ir.", "enthalpy_at_25_°C_eV": {"CCSD(T)": 24.1, "ωB97M-V": 25.89, "ωB97M(2)": 25.47}}}, "doses": [{"dose": "Ir(MeCp)(cod)", "sum": "Ir(MeCp)(cod)(g) → Ir(s) + CCHCHCHC* + 9/4 CCHCHC* + 23/4 H2(g)", "steps": [{"step": "Ir(MeCp)(cod)(g) → Ir(MeCp)(cod)*", "rev-vdW-DF2": [-1.29, 0.0, 3.6, 3.6, 3.5], "r²SCAN+rVV10": [-1.65, 0.0, 3.6, 3.6, 3.5], "optB88-vdW": [-1.37, 0.0, 3.6, 3.6, 3.5], "RPBE": [0.44, 0.44, -6.0, -5.1, -4.5]}, {"step": "Ir(MeCp)(cod)* → Ir(cyclo[CCH2CH2CHCHCH2CH2CH])(MeCp)* + H*", "note": "Its lowest proposed path had no saddle. Any further barrier is the height of a pose on that path over the lowest one.", "rev-vdW-DF2": [-2.64, 10.0, 10.4, 10.7], "r²SCAN+rVV10": [-3.0, 0.13, 12.0, 12.0, 12.1], "optB88-vdW": [-2.48, 0.55, 7.5, 8.3, 8.9], "RPBE": [-1.18, 1.57, -3.4, -0.6, 1.3], "log10_prefactor": 13.1}, {"step": "Ir(cyclo[CCH2CH2CHCHCH2CH2CH])(MeCp)* → Ir(MeCp)* + cyclo[CCH2CH2CHCHCH2CH2CH]*", "note": "Its top isn't a converged saddle, but is held where a learned potential's was.", "rev-vdW-DF2": [0.08, 1.78, -4.5, -1.2, 1.1], "r²SCAN+rVV10": [0.06, 1.84, -5.1, -1.7, 0.7], "optB88-vdW": [0.09, 1.72, -3.8, -0.7, 1.6], "RPBE": [-0.41, 1.53, -1.9, 0.9, 2.9], "log10_prefactor": 14.4}, {"step": "cyclo[CCH2CH2CHCHCH2CH2CH]* → cyclo[CCH2CH2CHCCH2CH2CH]* + H*", "rev-vdW-DF2": [-0.47, 0.14, 12.6, 12.7, 12.7], "r²SCAN+rVV10": [-0.57, 0.07, 13.0, 13.1, 13.1], "optB88-vdW": [-0.37, 0.25, 11.4, 11.7, 11.8], "RPBE": [-0.28, 0.3, 10.9, 11.2, 11.5], "bonds_at_the_saddle": "C–H 1.40 Å", "log10_prefactor": 13.9}, {"step": "cyclo[CCH2CH2CHCCH2CH2CH]* → cyclo[CCH2CH2CHCCHCH2CH]* + H*", "rev-vdW-DF2": [-0.38, 0.32, 10.5, 11.0, 11.3], "r²SCAN+rVV10": [-0.43, 0.3, 10.7, 11.1, 11.4], "optB88-vdW": [-0.33, 0.41, 9.6, 10.2, 10.7], "RPBE": [-0.3, 0.4, 9.7, 10.3, 10.7], "bonds_at_the_saddle": "C–H 1.51 Å", "log10_prefactor": 13.8}, {"step": "cyclo[CCH2CH2CHCCHCH2CH]* → cyclo[CCCH2CH2CCHCH2CH]* + H*", "rev-vdW-DF2": [-0.29, 0.32, 10.6, 11.1, 11.4], "r²SCAN+rVV10": [-0.42, 0.21, 11.7, 12.0, 12.2], "optB88-vdW": [-0.24, 0.41, 9.7, 10.3, 10.8], "RPBE": [-0.27, 0.36, 10.2, 10.8, 11.2], "bonds_at_the_saddle": "C–H 1.46 Å", "log10_prefactor": 13.9}, {"step": "cyclo[CCCH2CH2CCHCH2CH]* → cyclo[CCCH2CH2CCCH2CH]* + H*", "rev-vdW-DF2": [-0.07, 0.69, 6.9, 8.0, 8.8], "r²SCAN+rVV10": [-0.18, 0.62, 7.6, 8.6, 9.3], "optB88-vdW": [-0.02, 0.77, 6.0, 7.3, 8.2], "RPBE": [-0.04, 0.74, 6.3, 7.5, 8.4], "bonds_at_the_saddle": "C–H 1.39 Å", "log10_prefactor": 14.0}, {"step": "cyclo[CCCH2CH2CCCH2CH]* → CCH2CH2CCCH2CHC*", "rev-vdW-DF2": [-0.8, 1.03, 2.8, 4.6, 5.9], "r²SCAN+rVV10": [-0.93, 1.01, 2.9, 4.7, 6.0], "optB88-vdW": [-0.78, 1.07, 2.3, 4.3, 5.6], "RPBE": [-0.93, 1.03, 2.8, 4.6, 5.9], "bonds_at_the_saddle": "C–C 1.93 Å", "log10_prefactor": 13.6}, {"step": "CCH2CH2CCCH2CHC* → CCH2CH2CCCHCHC* + H*", "rev-vdW-DF2": [0.07, 1.09, 3.6, 5.4, 6.6], "r²SCAN+rVV10": [0.11, 1.2, 2.4, 4.3, 5.7], "optB88-vdW": [0.02, 1.11, 3.4, 5.1, 6.4], "RPBE": [0.02, 1.12, 3.2, 5.0, 6.3], "bonds_at_the_saddle": "C–H 1.46 Å", "log10_prefactor": 14.9}, {"step": "CCH2CH2CCCHCHC* → CCH2CH2C* + CCHCHC*", "rev-vdW-DF2": [-0.35, 1.54, -2.4, 0.3, 2.3], "r²SCAN+rVV10": [-0.51, 1.61, -3.2, -0.3, 1.7], "optB88-vdW": [-0.17, 1.6, -3.1, -0.3, 1.8], "RPBE": [-0.23, 1.59, -3.0, -0.1, 1.9], "bonds_at_the_saddle": "C–C 1.94 Å", "log10_prefactor": 13.9}, {"step": "Ir(MeCp)* → Ir(cyclo[C(CH2)CHCHCHCH])* + H*", "rev-vdW-DF2": [0.12, 0.96, 3.4, 4.9, 6.0], "r²SCAN+rVV10": [0.01, 1.03, 2.7, 4.4, 5.5], "optB88-vdW": [0.18, 0.98, 3.2, 4.8, 5.9], "RPBE": [0.49, 1.1, 1.9, 3.7, 5.0], "bonds_at_the_saddle": "C–H 1.94 Å", "log10_prefactor": 13.4}, {"step": "Ir(cyclo[C(CH2)CHCHCHCH])* → Ir* + cyclo[C(CH2)CHCHCHCH]*", "rev-vdW-DF2": [0.07, 1.01, 1.9, 3.5, 4.7], "r²SCAN+rVV10": [0.05, 1.06, 1.4, 3.1, 4.4], "optB88-vdW": [0.14, 1.14, 0.5, 2.4, 3.8], "RPBE": [0.63, 1.66, -5.0, -2.1, -0.1], "bonds_at_the_saddle": "Ir–C 2.20 Å", "log10_prefactor": 12.5}, {"step": "cyclo[C(CH2)CHCHCHCH]* → cyclo[C(CH)CHCHCHCH]* + H*", "rev-vdW-DF2": [0.59, 1.1, 2.6, 4.4, 5.7], "r²SCAN+rVV10": [0.54, 1.11, 2.6, 4.4, 5.7], "optB88-vdW": [0.68, 1.21, 1.4, 3.4, 4.9], "RPBE": [0.67, 1.19, 1.7, 3.7, 5.1], "bonds_at_the_saddle": "C–H 1.51 Å", "log10_prefactor": 14.1}, {"step": "cyclo[C(CH)CHCHCHCH]* → cyclo[C(C)CHCHCHCH]* + H*", "rev-vdW-DF2": [0.02, 0.63, 7.7, 8.7, 9.4], "r²SCAN+rVV10": [-0.04, 0.61, 8.0, 8.9, 9.6], "optB88-vdW": [0.08, 0.71, 6.9, 8.0, 8.8], "RPBE": [0.07, 0.69, 7.1, 8.2, 9.0], "bonds_at_the_saddle": "C–H 1.49 Å", "log10_prefactor": 14.3}, {"step": "cyclo[C(C)CHCHCHCH]* → cyclo[C(C)CCHCHCH]* + H*", "rev-vdW-DF2": [0.34, 0.98, 4.6, 6.3, 7.4], "r²SCAN+rVV10": [0.34, 1.02, 4.2, 5.9, 7.1], "optB88-vdW": [0.28, 0.96, 4.9, 6.5, 7.6], "RPBE": [0.17, 0.84, 6.1, 7.5, 8.5], "bonds_at_the_saddle": "C–H 1.47 Å", "log10_prefactor": 14.9}, {"step": "cyclo[C(C)CCHCHCH]* → CCHCHCHCC*", "rev-vdW-DF2": [-0.29, 0.95, 4.1, 5.8, 7.0], "r²SCAN+rVV10": [-0.3, 1.03, 3.2, 5.1, 6.4], "optB88-vdW": [-0.37, 0.93, 4.3, 6.0, 7.2], "RPBE": [-0.51, 0.8, 5.7, 7.1, 8.2], "bonds_at_the_saddle": "C–C 1.96 Å", "log10_prefactor": 14.2}, {"step": "CCHCHCHCC* → CCHCHCHC* + C*", "rev-vdW-DF2": [-0.56, 0.9, 4.0, 5.6, 6.7], "r²SCAN+rVV10": [-0.75, 0.92, 3.8, 5.4, 6.6], "optB88-vdW": [-0.4, 1.0, 3.0, 4.8, 6.0], "RPBE": [-0.23, 1.04, 2.5, 4.4, 5.7], "bonds_at_the_saddle": "C–C 1.92 Å", "log10_prefactor": 13.5}, {"step": "CCH2CH2C* → CCH2CHC* + H*", "rev-vdW-DF2": [0.28, 0.99, 3.7, 5.4, 6.5], "r²SCAN+rVV10": [0.16, 0.93, 4.4, 5.9, 6.9], "optB88-vdW": [0.35, 1.08, 2.8, 4.6, 5.9], "RPBE": [0.43, 1.15, 2.1, 4.0, 5.3], "bonds_at_the_saddle": "C–H 1.63 Å", "log10_prefactor": 14.1}, {"step": "CCH2CHC* → CCHCHC* + H*", "rev-vdW-DF2": [-0.14, 0.8, 5.8, 7.1, 8.0], "r²SCAN+rVV10": [-0.23, 0.75, 6.4, 7.6, 8.4], "optB88-vdW": [-0.08, 0.9, 4.8, 6.2, 7.3], "RPBE": [-0.02, 0.93, 4.5, 6.0, 7.0], "bonds_at_the_saddle": "C–H 1.47 Å", "log10_prefactor": 14.1}, {"step": "C* + H* → CH*", "times": "1/2", "rev-vdW-DF2": [-0.47, 0.63, 6.5, 7.6, 8.4], "r²SCAN+rVV10": [-0.37, 0.68, 6.0, 7.2, 8.1], "optB88-vdW": [-0.5, 0.66, 6.2, 7.3, 8.2], "RPBE": [-0.54, 0.62, 6.6, 7.7, 8.5], "bonds_at_the_saddle": "C–H 1.53 Å", "log10_prefactor": 13.2}, {"step": "CH* + C* → CHC*", "times": "1/4", "rev-vdW-DF2": [0.72, 1.44, -2.3, 0.4, 2.3], "r²SCAN+rVV10": [0.79, 1.53, -3.2, -0.4, 1.6], "optB88-vdW": [0.68, 1.41, -2.0, 0.6, 2.5], "RPBE": [0.65, 1.41, -2.0, 0.7, 2.5], "bonds_at_the_saddle": "C–C 2.29 Å", "log10_prefactor": 13.0}, {"step": "CHC* + CH* → CHCHC*", "times": "1/4", "rev-vdW-DF2": [0.0, 1.27, -0.5, 1.8, 3.4], "r²SCAN+rVV10": [0.08, 1.4, -1.9, 0.7, 2.5], "optB88-vdW": [-0.05, 1.25, -0.3, 2.0, 3.6], "RPBE": [-0.01, 1.27, -0.6, 1.8, 3.4], "bonds_at_the_saddle": "C–C 2.00 Å", "log10_prefactor": 13.0}, {"step": "CHCHC* + C* → CCHCHC*", "times": "1/4", "rev-vdW-DF2": [-0.53, 1.12, 1.2, 3.2, 4.7], "r²SCAN+rVV10": [-0.42, 1.27, -0.4, 1.9, 3.6], "optB88-vdW": [-0.54, 1.12, 1.2, 3.3, 4.7], "RPBE": [-0.57, 1.12, 1.2, 3.3, 4.7], "bonds_at_the_saddle": "C–C 2.13 Å", "log10_prefactor": 13.1}, {"step": "2 H* → H2*", "times": "23/4", "rev-vdW-DF2": [0.96, 1.01, 4.0, 6.0, 7.3], "r²SCAN+rVV10": [1.18, 1.19, 2.2, 4.4, 6.0], "optB88-vdW": [0.88, 0.95, 4.7, 6.5, 7.8], "RPBE": [0.77, 0.93, 4.9, 6.7, 7.9], "bonds_at_the_saddle": "H–H 0.76 Å", "log10_prefactor": 14.9}, {"step": "H2* → H2(g)", "times": "23/4", "rev-vdW-DF2": [0.05, 0.05, 11.1, 11.0, 11.0], "r²SCAN+rVV10": [0.06, 0.06, 11.0, 10.9, 10.9], "optB88-vdW": [0.06, 0.06, 11.0, 10.9, 10.9], "RPBE": [-0.02, 0.0, 11.8, 11.6, 11.5], "log10_prefactor": 11.4}, {"step": "Ir* → Ir(s)", "reaction_energy_eV": {"rev-vdW-DF2": -1.83, "r²SCAN+rVV10": -1.93, "optB88-vdW": -1.73, "RPBE": -1.72}}]}, {"dose": "NH3", "sum": "CCHCHCHC* + 9/4 CCHCHC* + 14 NH3(g) → 14 HCN(g) + 71/4 H2(g)", "steps": [{"step": "CCHCHCHC* → CHCHCHC* + C*", "rev-vdW-DF2": [0.59, 1.66, -4.9, -1.9, 0.2], "r²SCAN+rVV10": [0.45, 1.64, -4.8, -1.8, 0.3], "optB88-vdW": [0.71, 1.67, -5.1, -2.1, 0.1], "RPBE": [0.73, 1.72, -5.6, -2.5, -0.3], "bonds_at_the_saddle": "C–C 2.58 Å", "log10_prefactor": 12.6}, {"step": "CHCHCHC* → CCHCHC* + H*", "rev-vdW-DF2": [-0.28, 0.32, 11.0, 11.4, 11.7], "r²SCAN+rVV10": [-0.36, 0.27, 11.6, 11.9, 12.1], "optB88-vdW": [-0.21, 0.43, 9.9, 10.5, 11.0], "RPBE": [-0.22, 0.39, 10.3, 10.8, 11.2], "bonds_at_the_saddle": "C–H 1.46 Å", "log10_prefactor": 14.3}, {"step": "CCHCHC* → CHCHC* + C*", "times": "13/4", "rev-vdW-DF2": [0.53, 1.65, -3.9, -0.9, 1.2], "r²SCAN+rVV10": [0.42, 1.69, -4.3, -1.3, 0.9], "optB88-vdW": [0.54, 1.65, -4.0, -0.9, 1.2], "RPBE": [0.57, 1.69, -4.3, -1.2, 0.9], "bonds_at_the_saddle": "C–C 2.13 Å", "log10_prefactor": 13.6}, {"step": "CHCHC* → CHC* + CH*", "times": "13/4", "rev-vdW-DF2": [0.0, 1.27, 0.6, 2.9, 4.5], "r²SCAN+rVV10": [-0.08, 1.32, 0.2, 2.5, 4.1], "optB88-vdW": [0.05, 1.3, 0.4, 2.7, 4.3], "RPBE": [0.01, 1.29, 0.5, 2.8, 4.4], "bonds_at_the_saddle": "C–C 2.00 Å", "log10_prefactor": 14.1}, {"step": "NH3(g) → NH3*", "times": "14", "rev-vdW-DF2": [-1.3, 0.0, 5.3, 5.2, 5.2], "r²SCAN+rVV10": [-1.48, 0.0, 5.3, 5.2, 5.2], "optB88-vdW": [-1.28, 0.0, 5.3, 5.2, 5.2], "RPBE": [-0.74, 0.0, 5.3, 5.2, 5.2]}, {"step": "CHC* → CH* + C*", "times": "13/4", "rev-vdW-DF2": [-0.72, 0.72, 5.1, 6.4, 7.3], "r²SCAN+rVV10": [-0.79, 0.73, 5.1, 6.4, 7.3], "optB88-vdW": [-0.68, 0.74, 5.0, 6.3, 7.2], "RPBE": [-0.65, 0.76, 4.8, 6.1, 7.1], "bonds_at_the_saddle": "C–C 2.29 Å", "log10_prefactor": 12.8}, {"step": "NH3* → NH2* + H*", "times": "14", "rev-vdW-DF2": [0.3, 1.32, 0.7, 2.7, 4.2], "r²SCAN+rVV10": [0.25, 1.41, -0.3, 2.0, 3.6], "optB88-vdW": [0.33, 1.33, 0.5, 2.6, 4.1], "RPBE": [0.44, 1.38, 0.0, 2.2, 3.8], "bonds_at_the_saddle": "N–H 1.66 Å", "log10_prefactor": 14.3}, {"step": "NH2* → NH* + H*", "times": "14", "rev-vdW-DF2": [-0.21, 1.04, 3.8, 5.5, 6.6], "r²SCAN+rVV10": [-0.25, 1.05, 3.7, 5.4, 6.6], "optB88-vdW": [-0.19, 1.1, 3.2, 5.0, 6.2], "RPBE": [-0.15, 1.13, 2.9, 4.7, 6.0], "bonds_at_the_saddle": "N–H 1.36 Å", "log10_prefactor": 14.6}, {"step": "CH* → C* + H*", "times": "13/2", "rev-vdW-DF2": [0.47, 1.1, 2.6, 4.5, 5.8], "r²SCAN+rVV10": [0.37, 1.05, 3.2, 4.9, 6.2], "optB88-vdW": [0.5, 1.17, 1.9, 3.9, 5.3], "RPBE": [0.54, 1.17, 1.9, 3.9, 5.3], "bonds_at_the_saddle": "C–H 1.53 Å", "log10_prefactor": 14.2}, {"step": "NH* → H* + N*", "times": "14", "rev-vdW-DF2": [0.21, 1.19, 2.1, 4.1, 5.5], "r²SCAN+rVV10": [0.14, 1.21, 2.0, 4.0, 5.4], "optB88-vdW": [0.23, 1.24, 1.6, 3.7, 5.1], "RPBE": [0.23, 1.2, 2.1, 4.1, 5.5], "bonds_at_the_saddle": "N–H 1.41 Å", "log10_prefactor": 14.6}, {"step": "C* + N* → CN*", "times": "14", "rev-vdW-DF2": [0.52, 2.03, -7.8, -4.0, -1.4], "r²SCAN+rVV10": [0.6, 2.18, -9.3, -5.3, -2.5], "optB88-vdW": [0.37, 2.03, -7.7, -4.0, -1.4], "RPBE": [0.28, 1.96, -7.0, -3.4, -0.8], "bonds_at_the_saddle": "C–N 1.79 Å", "log10_prefactor": 13.8}, {"step": "CN* + H* → HCN*", "times": "14", "rev-vdW-DF2": [-0.1, 0.95, 2.7, 4.4, 5.6], "r²SCAN+rVV10": [0.01, 1.07, 1.4, 3.3, 4.7], "optB88-vdW": [-0.05, 1.04, 1.8, 3.6, 4.9], "RPBE": [-0.02, 1.02, 2.0, 3.8, 5.1], "bonds_at_the_saddle": "C–H 1.32 Å", "log10_prefactor": 12.8}, {"step": "HCN* → HCN(g)", "times": "14", "rev-vdW-DF2": [1.42, 1.42, 2.4, 5.0, 6.7], "r²SCAN+rVV10": [1.67, 1.67, -0.2, 2.8, 4.9], "optB88-vdW": [1.27, 1.27, 3.9, 6.2, 7.8], "RPBE": [0.67, 0.67, 10.3, 11.5, 12.3], "log10_prefactor": 17.4}, {"step": "2 H* → H2*", "times": "71/4", "values": "as above"}, {"step": "H2* → H2(g)", "times": "71/4", "values": "as above"}]}]}, "competing_reactions": {"fastest_steps_of_each_reactant_and_ligand": {"Ir(MeCp)(cod)*": [{"step": "Ir(MeCp)(cod)* → Ir(cyclo[CCH2CH2CHCHCH2CH2CH])(MeCp)* + H*", "values": "as above"}, {"step": "Ir(MeCp)(cod)* → Ir(cyclo[C(CH2)CHCHCHCH])(cod)* + H*", "rev-vdW-DF2": [-2.85, 0.61, 6.8, 7.9, 8.7], "r²SCAN+rVV10": [-3.22, 0.57, 7.2, 8.2, 8.9], "optB88-vdW": [-2.68, 0.7, 5.8, 7.1, 8.0], "RPBE": [-1.47, 0.61, 6.7, 7.9, 8.6], "bonds_at_the_saddle": "C–H 1.43 Å", "log10_prefactor": 13.2}, {"step": "Ir(MeCp)(cod)* → Ir(MeCp)(cod)(g)", "rev-vdW-DF2": [1.29, 1.29, 4.1, 6.5, 8.2], "r²SCAN+rVV10": [1.65, 1.65, 0.3, 3.4, 5.6], "optB88-vdW": [1.37, 1.37, 3.3, 5.9, 7.6], "RPBE": [-0.44, 0.0, 13.0, 13.1, 13.1], "log10_prefactor": 17.9}], "NH3*": [{"step": "NH3* → NH3(g)", "rev-vdW-DF2": [1.3, 1.3, 2.8, 4.9, 6.5], "r²SCAN+rVV10": [1.48, 1.48, 0.9, 3.4, 5.2], "optB88-vdW": [1.28, 1.28, 3.1, 5.2, 6.7], "RPBE": [0.74, 0.74, 8.8, 9.9, 10.7], "log10_prefactor": 16.4}, {"step": "NH3* + NH* → 2 NH2*", "rev-vdW-DF2": [0.52, 1.02, 2.5, 4.2, 5.4], "r²SCAN+rVV10": [0.5, 1.08, 2.0, 3.7, 5.0], "optB88-vdW": [0.53, 1.02, 2.5, 4.2, 5.4], "RPBE": [0.59, 1.04, 2.4, 4.1, 5.3], "bonds_at_the_saddle": "N–H 1.23 Å, H–N 1.35 Å", "log10_prefactor": 13.2}, {"step": "NH3* + N* → NH2* + NH*", "rev-vdW-DF2": [0.1, 1.17, 1.1, 3.0, 4.4], "r²SCAN+rVV10": [0.11, 1.29, -0.1, 2.0, 3.5], "optB88-vdW": [0.1, 1.14, 1.4, 3.2, 4.6], "RPBE": [0.21, 1.19, 0.9, 2.8, 4.2], "bonds_at_the_saddle": "N–H 1.16 Å, N–H 1.60 Å", "log10_prefactor": 13.3}, {"step": "NH3* → NH2* + H*", "values": "as above"}], "(MeCp)*": [{"step": "(MeCp)* → cyclo[C(CH2)CHCHCHCH]* + H*", "rev-vdW-DF2": [-0.49, 0.51, 9.1, 9.9, 10.4], "r²SCAN+rVV10": [-0.62, 0.43, 9.9, 10.5, 11.0], "optB88-vdW": [-0.43, 0.61, 8.0, 9.0, 9.6], "RPBE": [-0.32, 0.66, 7.5, 8.5, 9.3], "bonds_at_the_saddle": "C–H 1.38 Å", "log10_prefactor": 14.3}], "cod*": [{"step": "cod* → cyclo[CCH2CH2CHCHCH2CH2CH]* + H*", "rev-vdW-DF2": [-0.43, 0.13, 12.6, 12.6, 12.6], "r²SCAN+rVV10": [-0.46, 0.09, 13.0, 12.9, 12.9], "optB88-vdW": [-0.35, 0.25, 11.3, 11.5, 11.7], "RPBE": [-0.35, 0.22, 11.5, 11.8, 11.9], "bonds_at_the_saddle": "C–H 1.46 Å", "log10_prefactor": 13.7}, {"step": "cod* → cod(g)", "rev-vdW-DF2": [2.07, 2.07, -2.9, 0.9, 3.6], "r²SCAN+rVV10": [2.54, 2.54, -7.9, -3.2, 0.1], "optB88-vdW": [1.95, 1.95, -1.6, 2.0, 4.5], "RPBE": [-0.05, 0.0, 13.0, 13.1, 13.1], "log10_prefactor": 19.2}]}, "the_precursor_alone": {"about": "One dose and purge of the precursor on the clean face at 400 °C, in rev-vdW-DF2's simulation.", "gases_given_off_less_taken_up_per_nm2": {"H2(g)": 7.5, "Ir(MeCp)(cod)(g)": -1.3, "cyclo[C(CH2)CHCHCHCH](g)": 0.049}, "left_on_each_nm2": {"CCHCHC*": 2.9, "CCHCHCHC*": 1.3}, "one_of_its_routes": "Ir(MeCp)(cod)(g) → Ir(s) + CCHCHCHC* + 9/4 CCHCHC* + 23/4 H2(g)", "steps": [{"step": "Ir(MeCp)(cod)(g) → Ir(MeCp)(cod)*", "values": "as above"}, {"step": "Ir(MeCp)(cod)* → Ir(cyclo[CCH2CH2CHCHCH2CH2CH])(MeCp)* + H*", "values": "as above"}, {"step": "Ir(cyclo[CCH2CH2CHCHCH2CH2CH])(MeCp)* → Ir(MeCp)* + cyclo[CCH2CH2CHCHCH2CH2CH]*", "values": "as above"}, {"step": "cyclo[CCH2CH2CHCHCH2CH2CH]* → cyclo[CCH2CH2CHCCH2CH2CH]* + H*", "values": "as above"}, {"step": "cyclo[CCH2CH2CHCCH2CH2CH]* → cyclo[CCH2CH2CHCCHCH2CH]* + H*", "values": "as above"}, {"step": "cyclo[CCH2CH2CHCCHCH2CH]* → cyclo[CCCH2CH2CCHCH2CH]* + H*", "values": "as above"}, {"step": "cyclo[CCCH2CH2CCHCH2CH]* → cyclo[CCCH2CH2CCCH2CH]* + H*", "values": "as above"}, {"step": "cyclo[CCCH2CH2CCCH2CH]* → CCH2CH2CCCH2CHC*", "values": "as above"}, {"step": "CCH2CH2CCCH2CHC* → CCH2CH2CCCHCHC* + H*", "values": "as above"}, {"step": "CCH2CH2CCCHCHC* → CCH2CH2C* + CCHCHC*", "values": "as above"}, {"step": "Ir(MeCp)* → Ir(cyclo[C(CH2)CHCHCHCH])* + H*", "values": "as above"}, {"step": "Ir(cyclo[C(CH2)CHCHCHCH])* → Ir* + cyclo[C(CH2)CHCHCHCH]*", "values": "as above"}, {"step": "cyclo[C(CH2)CHCHCHCH]* → cyclo[C(CH)CHCHCHCH]* + H*", "values": "as above"}, {"step": "cyclo[C(CH)CHCHCHCH]* → cyclo[C(C)CHCHCHCH]* + H*", "values": "as above"}, {"step": "cyclo[C(C)CHCHCHCH]* → cyclo[C(C)CCHCHCH]* + H*", "values": "as above"}, {"step": "cyclo[C(C)CCHCHCH]* → CCHCHCHCC*", "values": "as above"}, {"step": "CCHCHCHCC* → CCHCHCHC* + C*", "values": "as above"}, {"step": "CCH2CH2C* → CCH2CHC* + H*", "values": "as above"}, {"step": "CCH2CHC* → CCHCHC* + H*", "values": "as above"}, {"step": "C* + H* → CH*", "times": "1/2", "values": "as above"}, {"step": "CH* + C* → CHC*", "times": "1/4", "values": "as above"}, {"step": "CHC* + CH* → CHCHC*", "times": "1/4", "values": "as above"}, {"step": "CHCHC* + C* → CCHCHC*", "times": "1/4", "values": "as above"}, {"step": "2 H* → H2*", "times": "23/4", "values": "as above"}, {"step": "H2* → H2(g)", "times": "23/4", "values": "as above"}, {"step": "Ir* → Ir(s)", "values": "as above"}]}, "by_thermodynamics": {"about": "Each reactant's most favourable overall reaction by itself or with the film, whatever its rate, among the calculated solids and this network's gases, by rev-vdW-DF2's free energy at 300 °C.", "Ir(MeCp)(cod)": {"reaction": "Ir(MeCp)(cod)(g) → Ir(s) + 37/4 C(s) + 19/4 CH4(g)", "electronic energy, and free energy at 200, 300 and 400 °C with each gas at 1 bar, in eV": {"rev-vdW-DF2": [-5.68, -8.34, -8.84, -9.31], "r²SCAN+rVV10": [-5.86, -8.53, -9.02, -9.5], "optB88-vdW": [-5.87, -8.53, -9.03, -9.5], "RPBE": [-5.0, -7.67, -8.16, -8.64]}, "agreement": "The functionals agree on the sign at 300 °C, where they differ by up to 0.87 eV, or 10% of its mean size."}, "NH3": {"reaction": "NH3(g) → 3/2 H2(g) + 1/2 N2(g)", "electronic energy, and free energy at 200, 300 and 400 °C with each gas at 1 bar, in eV": {"rev-vdW-DF2": [0.84, -0.01, -0.12, -0.24], "r²SCAN+rVV10": [0.99, 0.14, 0.03, -0.09], "optB88-vdW": [0.77, -0.08, -0.19], "RPBE": [0.8, -0.05, -0.16, -0.28]}}}, "decomposition_in_the_gas": {"method": "Single points in Gaussian bases in our DFT code, on PBE0-D3(BJ) structures, for the single steps that a search with the learned potential OrbMol-v2 found likeliest. Saddles have transition-state theory's rates, and bonds that break without one a ceiling, from rejoining at every collision. The rates are for 10 Pa of the vapour in 100 Pa of N2, and are forward ones alone, so less is lost where the products rejoin. Surfaces, chains and routes of several steps aren't counted, and can be far faster. Against 5 measured rates of silanes' and aluminium alkyls' eliminations at high pressure, the rates were off by a mean factor of 18.1 in ωB97M-V, 19.8 in PBE0-D3(BJ) and 86.0 in r²SCAN-D4. As free-energy barriers, in ωB97M-V, 8 differences between them of over 0.2 eV (0.68 on average) were 29% off, and 100% had the right sign. So ωB97M-V missed our pass mark (tenfold, with differences under 50% off and 85% right in sign). No transition metal's rate was checked, nor the slowing at low pressure. These rates aren't in the simulation.", "Ir(MeCp)(cod)": {"fastest_at_400_°C": "Ir(MeCp)(cod) → Ir(cyclo[CH2CH2CHCHCH2CHCHCH])(MeCp) + H", "doubts": ["A cyclic diene can pass its hydrogens to the metal and on to another ligand, or lose them as H2, in several steps, which the total lacks."], "log10 of a ceiling on the calculated channels' forward rate per second at 200, 300 and 400 °C": {"ωB97M-V": [-23.8, -17.2, -12.4], "PBE0-D3(BJ)": [-21.4, -15.3, -10.9], "r²SCAN-D4": [-20.0, -14.2, -10.0], "ωB97M(2)": [-23.6, -16.8, -12.2]}}, "NH3": {"fastest_at_400_°C": "NH3 → NH2 + H", "log10 of a ceiling on the calculated channels' forward rate per second at 200, 300 and 400 °C": {"ωB97M-V": [-38.2, -29.6, -23.6], "PBE0-D3(BJ)": [-36.8, -28.6, -22.7], "r²SCAN-D4": [-36.3, -28.1, -22.3], "ωB97M(2)": [-38.4, -29.8, -23.8], "CCSD(T)": [-37.9, -29.4, -23.5]}}}}, "simulated_growth": {"about": "Simulated every 25 °C. Growth is the metal's atoms a nm² in the last cycle, and counts from 0.15. It's unlimited, as in chemical vapour deposition, if it's over 30 or if a dose of the precursor by itself still deposits over a quarter as much after 200 to 1,900 s of it, on the shared steps, which lack any traps or routes that this cycle's add. That deposit may then still be changing, by tenfold or more. What one reactant deposits otherwise is named at about that share, and etching is a net loss of the metal. Such rates assume an endless supply of gas. Self-limited growth needn't be saturated, since the cycle may clear the residues that stop a reactant by itself. A window is where growth is self-limited, the metal's share of the deposit is within 9 at.% of the film's, the precursor doesn't go on depositing with its residues, and no foreign solid is named. One is named only if it's favoured at the end of every dose (in unlimited growth, of the precursor's), among the elements and the incomplete set of compounds, nearly all binary, that were calculated. The face also has to hold over one atom a nm² of each of its foreign elements, even if only in whole ligands, so a solid may be favoured within a window too. Of several, the one that gains most for each of its atoms is named, though another may be more stable. Where the cycles swing, and no solid passes that test in all of them, one that passes it in over half of them is named. Wherever growth passed those tests as self-limited, up to five cycles were also run with the precursor's dose 100 times as long, and likewise with that of any co-reactant with Al or Zn. The precursor's part of a deposit is its metal, and that co-reactant's is all the rest. Unless that part was then under 4.5 atoms a nm², or under 7.5 times the usual growth, whole runs followed with the dose 10 and 100 times as long, and one that swings gives its mean. A rise from one length to the next is steep if each usual dose's length adds over 0.15 atoms a nm², and over a quarter of the usual growth. Growth doesn't count as self-limited where that part passes 45 atoms a nm² (80 for the precursor on a metal, with a co-reactant of Si or B, or with one of Al or Zn where the precursor alone deposits under 0.15) with or after a steep rise, even if it then levels off. Where the hundredfold dose gave under 45, but over 13.5 and over 22.5 times the usual growth, a dose 1,000 times as long was run too, which counts only if its own rise is steep. All those runs start from the clean face, which a longer dose can poison sooner, so a rise can be missed. The amounts are given up to 400 °C, and not for the further runs. All four functionals put every checked deposition from a halide, a carbonyl or RuO4 too far uphill, by about half of its enthalpy's mean size, so a lack of growth, or etching, may be false even where they agree.", "doubt": "The precursor's carbon has no sink in the model's main runs, so any that stays shuts the face, and limits the growth by assumption. A lack of deposition by the precursor alone, or a window's upper end, is therefore no sign that it's stable. In the other limit, if its carbon can also become graphite with no barrier, which may be too easy, the precursor alone first goes on depositing at 400 °C in rev-vdW-DF2. Only bare C atoms and chains become graphite, so any other fragments can jam the face, and delay that by over 100 K. At 500 °C in rev-vdW-DF2; 575 °C in r²SCAN+rVV10 the cycles don't settle, but swing, and their mean is given. Such swings need the model's uniform layer, and may not be real.", "rev-vdW-DF2": {"outcomes": {"50 to 475 °C": "no growth of Ir, with solid C favoured", "500 to 650 °C": "self-limited growth"}, "°C": [100, 150, 200, 250, 300, 350, 400], "Ir in a cycle": [0, 0, 0, 0, 0, 0, 0], "Ir from the precursor alone, with no sink for its carbon": [0, 0, 0, 0.013, 0, 0, 0], "Ir from the precursor alone, if its residues can form solids, and its carbon graphite, with no barrier": [0, 0, 0, 0.013, 0, 0, 0.7], "where_the_layer_swings_from_cycle_to_cycle_so_that_the_last_ones'_mean_is_given": "450 to 500 °C", "C left in broken ligands by its first dose": [12, 12, 12, 12, 15, 18, 18], "at_400_°C_where_the_cycles_give_no_growth": {"left_on_each_nm2": {"N*": 4.4, "CCHCHC*": 2.9, "CCHCHCHC*": 1.3}}}, "r²SCAN+rVV10": {"outcomes": {"50 to 400 °C": "no growth of Ir, with solid C favoured", "425 to 550 °C": "self-limited growth, with solid C favoured", "575 to 650 °C": "self-limited growth"}, "°C": [100, 150, 200, 250, 300, 350, 400], "Ir in a cycle": [0, 0, 0, 0, 0, 0, 0], "Ir from the precursor alone, with no sink for its carbon": [0, 0, 0, 0, 0, 0, 0], "Ir from the precursor alone, if its residues can form solids, and its carbon graphite, with no barrier": [0, 0, 0, 0.005, 0, 0, 0.67], "where_the_layer_swings_from_cycle_to_cycle_so_that_the_last_ones'_mean_is_given": "425 to 575 °C", "C left in broken ligands by its first dose": [12, 12, 12, 12, 13, 18, 18], "at_400_°C_where_the_cycles_give_no_growth": {"left_on_each_nm2": {"N*": 5.2, "CCHCHC*": 2.9, "CCHCHCHC*": 1.3}, "most_limiting_step": "C* + N* → CN*, in the dose and purge of NH3. Its barrier on the bare face is 2.18 eV. Made ten times faster both ways, it raises the growth a few cycles later from 0.00044 to 0.0046, the most of 45 tried that pile up no residue. Over the last 20 of 200 more cycles the mean growth is 0.0032 with that haste, and 0.00044 without."}}, "optB88-vdW": {"outcomes": {"50 to 450 °C": "no growth of Ir, with solid C favoured", "475 to 650 °C": "self-limited growth"}, "°C": [100, 150, 200, 250, 300, 350, 400], "Ir in a cycle": [0, 0, 0, 0, 0, 0, 0], "Ir from the precursor alone, with no sink for its carbon": [0, 0, 0, 0.015, 0, 0, 0], "Ir from the precursor alone, if its residues can form solids, and its carbon graphite, with no barrier": [0, 0, 0, 0.017, 0, 0, 0], "where_the_layer_swings_from_cycle_to_cycle_so_that_the_last_ones'_mean_is_given": "450 °C", "C left in broken ligands by its first dose": [12, 12, 12, 13, 19, 20, 20], "at_400_°C_where_the_cycles_give_no_growth": {"left_on_each_nm2": {"N*": 4.2, "CCHCHC*": 2.3, "CCHCHCHC*": 1.5, "CCH2CH2CCCHCHC*": 0.42}}}, "RPBE": {"outcomes": {"50 to 650 °C": "no growth of Ir"}, "°C": [100, 150, 200, 250, 300, 350, 400], "Ir in a cycle": [0, 0, 0, 0, 0, 0, 0], "Ir from the precursor alone, with no sink for its carbon": [0, 0, 0, 0, 0, 0, 0], "Ir from the precursor alone, if its residues can form solids, and its carbon graphite, with no barrier": [0, 0, 0, 0, 0, 0, 0], "C left in broken ligands by its first dose": [0, 0, 0, 0, 0, 0, 0], "at_400_°C_where_the_cycles_give_no_growth": {"left_on_each_nm2": {"N*": 3.9}, "most_limiting_step": "Ir(MeCp)(cod)* → Ir(cyclo[C(CH2)CHCHCHCH])(cod)* + H*, in the dose and purge of Ir(MeCp)(cod). Its barrier on the bare face is 0.61 eV. Made ten times faster both ways, it raises the growth a few cycles later from 2.9e-08 to 2.9e-07, the most of 41 tried that pile up no residue. Over the last 20 of 200 more cycles the mean growth is 2.9e-07 with that haste, and 2.9e-08 without."}}, "rev-vdW-DF2, if every adsorbate crowds every other": {"50 to 475 °C": "no growth of Ir, with solid C favoured", "500 to 650 °C": "self-limited growth"}}, "one_simulated_cycle": {"about": "The mean of the last 48 of the 100 cycles, which swing, of rev-vdW-DF2's simulation at 500 °C, on each nm². Only the largest amounts are given.", "doses": [{"dose": "Ir(MeCp)(cod)", "gases_given_off_less_taken_up": {"H2(g)": 3.8, "Ir(MeCp)(cod)(g)": -0.67, "N2(g)": 0.16, "cyclo[C(CH2)CHCHCHCH](g)": 0.029, "HCN(g)": 0.0067}, "left_after_its_purge": {"N*": 3.2, "CCHCHC*": 3.0, "CCHCHCHC*": 1.3}}, {"dose": "NH3", "gases_given_off_less_taken_up": {"H2(g)": 280, "NH3(g)": -190, "N2(g)": 91, "HCN(g)": 9.1, "C2H2(g)": 0.013}, "left_after_its_purge": {"N*": 3.5, "CCHCHC*": 1.5, "CCHCHCHC*": 0.64}}]}, "simulated_window_up_to_400_°C": {"rev-vdW-DF2": "none", "r²SCAN+rVV10": "none", "optB88-vdW": "none", "RPBE": "none", "agreement": "No functional has one.", "rev-vdW-DF2, if every adsorbate crowds every other": "none", "solids_within_a_cycle": "At 500 °C, in most or all of the last cycles, rev-vdW-DF2 favours solid C after Ir(MeCp)(cod), by 1.19 eV an atom. The model keeps such atoms on top, for another dose to remove, so a real film may be less pure, or that solid."}}